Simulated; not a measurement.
{"formula": "HgCr2S4", "space_group": "Fd-3m", "property": "relaxed structure and ground state", "method": {"name": "r²SCAN", "program": "ABINIT 10.8.3", "in_general": "The crystal is relaxed with density functional theory in ABINIT, a plane-wave PAW code, using r²SCAN, a meta-GGA functional, with spin. DFT starts from a learned potential's guess (PET-MAD or PET-OMat) where that lies near the starting structure, and from the starting structure too where the guess goes far. A few collinear magnetic orders are tried wherever a moment survives, and the relaxation keeps the starting symmetry unless such an order lowers it. All this is at 0 K, for perfectly ordered crystals, without zero-point energy, spin–orbit coupling, a Hubbard U or long-range dispersion forces. ABINIT's PAW files are the JTH set, which was made with PBE."}, "values": {"volume_Å3_per_atom": 19.55, "density_g_per_cm3": 5.25, "formation_energy_eV_per_atom": -0.86, "band_gap_eV": 0.4, "least_direct_gap_eV": 0.49, "magnetic_order": "ferromagnetic", "net_spin_moment_μB_per_formula_unit": 6.0, "largest_atomic_spin_moment_μB": 2.81}, "structure": {"origin_choice": 2, "cell": {"a": 10.307}, "sites": [["Hg", "8a", 0.125, 0.125, 0.125], ["Cr", "16d", 0.5, 0.5, 0.5], ["S", "32e", 0.2659, 0.2659, 0.2659]], "relaxed_in": "r²SCAN", "starting_structure": "a calculated one from the Materials Project", "before_relaxation": {"space_group": "Fd-3m", "origin_choice": 2, "cell": {"a": 10.3}, "sites": [["Hg", "8a", 0.125, 0.125, 0.125], ["Cr", "16d", 0.5, 0.5, 0.5], ["S", "32e", 0.2659, 0.2659, 0.2659]]}}, "notes_on_the_results": {"notes": ["Relaxed HgCr₂S₄: space group Fd-3m, 14 atoms in the primitive cell, 19.55 Å³ per atom, 5.25 g/cm³", "Neighbours: Hg has 4 S at 2.52 Å [HgS₄ tetrahedron]. Cr has 6 S at 2.42 Å [CrS₆ octahedron, angles 82 to 98°]. S has 3 Cr at 2.42 Å and 1 Hg at 2.52 Å. The shortest Cr–Cr distance is 3.64 Å.", "Formation energy: −0.860 eV per atom, from solid Hg (space group R-3m), antiferromagnetic bcc Cr (space group Im-3m) and orthorhombic S₈ (space group Fddd).", "Magnetism: ferromagnetic, with a net moment of 6.00 μB per formula unit (μ₀M = 0.511 T). The moments within atomic spheres, whose radii are about 0.4 of each atom's shortest bond and so grow with it, are Cr 2.81, S −0.07 μB.", "This is the lowest state found from six collinear starts. On the structure relaxed from parallel spins, rougher runs with fewer k-points give the states these energies in meV per Cr, by the share of Cr–Cr pairs that are opposed: parallel, 0; 1/4 at 3.64 Å and half at 6.31 Å, +11.8; 1/3 at 3.64 Å and 2/3 at 6.31 Å, +21; 2/3 at 3.64 Å and 1/3 at 6.31 Å, +47. With each relaxed and with the full k-points, the best other state lies 12.1 meV per Cr higher. The gap depends on that small lead: on the k-points of the final runs in r²SCAN, the opposed order at +12.1 meV per Cr has a gap about 0.8 eV wider than this one's. The list leaves out further states, from +50 up.", "Band gap (r²SCAN): 0.40 eV, from the top of the valence bands at a point near k = (0.17, 0.17, 0) in the majority spin to the bottom of the conduction bands at Γ in the other. At their nearest, the two edges' k-points lie 0.14 Å⁻¹ apart. The least direct gap within one spin is 0.49 eV, at Γ. Here k is in the reciprocal axes of the conventional cell."]}, "run_times": {"this_calculation": ["ABINIT, r²SCAN single point, 10 runs: from 1.8 min (14 atoms, 3×3×3 k-mesh, light settings) to 41 min (28 atoms, 32 k-points, spin-polarised) on 16 vCPUs, summing to 2.1 h.", "The learned potential PET-OMat, finite-difference Hessian to precondition DFT's relaxation, 2 runs: 9 s (14 atoms) and 10 s (28 atoms) on 4 vCPUs.", "ABINIT, r²SCAN relaxation, 2 runs (spin-polarised): 15 min (14 atoms, 4×4×4 k-mesh, 2 steps) and 93 min (28 atoms, 16 k-points, 5 steps) on 16 vCPUs.", "ABINIT, r²SCAN single point with band energies (14 atoms, 4×4×4 k-mesh, bands at 43 k-points, spin-polarised): 14 min on 16 vCPUs (Intel Xeon).", "Together these used 66 vCPU-hours."]}}